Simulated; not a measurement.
{"formula": "Pd6Cu2Al", "space_group": "Fmmm", "property": "plasma frequency and Fermi velocity", "method": {"name": "r²SCAN", "program": "The DFT code and BoltzTraP2 26.3.1", "known_error": "In our tests on 28 metals, its plasma frequencies missed the measured ones by 13% in the median and were mostly too high, most of all in the magnets Fe and FeSn, at 1.7 and 2.6 times the measured."}, "notes": ["BoltzTraP2 interpolated the bands from 790 irreducible k-points. The sums over the Fermi surface are at 300 K, without spin–orbit coupling. The plasma frequency is Drude's, unscreened. All electrons are taken to have one mean free path λ, which isn't calculated. Correlations that make electrons heavier are left out."], "structure": {"cell": {"a": 4.039, "b": 10.328, "c": 12.026}, "sites": [["Pd", "8h", 0, 0.3482, 0], ["Pd", "16m", 0, 0.1569, 0.1643], ["Cu", "8i", 0, 0, 0.3282], ["Al", "4a", 0, 0, 0]], "relaxed_in": "r²SCAN", "starting_structure": "a calculated one from the Alexandria database"}, "values": {"plasma_frequency_eV": 5.94, "rms_fermi_velocity_1e5_m_per_s": 7.21, "resistivity_times_mean_free_path_1e-16_ohm_m2": 10.8, "lowest_plasma_frequency_eV": 5.85, "highest_plasma_frequency_eV": 6.0, "resistivity_times_mean_free_path_along_best_axis_1e-16_ohm_m2": 10.2, "resistivity_times_mean_free_path_along_worst_axis_1e-16_ohm_m2": 11.5}, "ground_state": {"method": "r²SCAN", "program": "dft", "energy_above_hull_meV_per_atom": 0, "magnetic_order": "none"}, "notes_on_the_results": {"notes": ["The plasma frequency is 6.00 eV along c, 5.96 along a and 5.85 along b, with a root mean square of 5.94. On their own k-mesh, these sums have 0.36 states per eV and atom at the Fermi level.", "The resistivity times λ is 10.2 × 10⁻¹⁶ Ω m² along c, 10.7 along a and 11.5 along b, with a harmonic mean of 10.8."]}, "run_times": {"this_property": ["r²SCAN single point with band energies (9 atoms, 375 k-points, bands at 121 k-points): 24 s on 4 vCPUs (AMD EPYC).", "r²SCAN single point with band energies, 4 runs (9 atoms, 375 k-points): from 12 s (bands at 320 k-points) to 20 s (bands at 790 k-points) on 16 vCPUs (AMD EPYC), summing to 68 s.", "BoltzTraP2, band interpolation and Boltzmann transport, 3 runs (9 atoms, 7 bands): from 12 s (121 irreducible k-points) to 15 s (790 irreducible k-points) on 4 vCPUs (AMD EPYC), summing to 41 s.", "Together these used 22 vCPU-minutes."]}}